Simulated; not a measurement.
{"formula": "K3(B12H12)Br", "space_group": "R-3m", "property": "Seebeck coefficient against doping and temperature", "of": {"carriers": "holes"}, "method": {"name": "Boltzmann equation at a constant relaxation time, on r²SCAN's bands with spin–orbit coupling", "program": "The DFT code and BoltzTraP2 26.3.1", "known_error": "In our only tests with gaps over 1 eV in r²SCAN, on three oxides and TiCoSb, whose gaps reach 2.2 eV, it fell short of all 14 measured coefficients, typically by a third."}, "notes": ["BoltzTraP2 interpolated the bands from 76 k-points that symmetry leaves distinct, and misses further points near the edges by about 1 meV.", "Each mass is that of one parabolic band with as many holes and the same conductivity or Seebeck coefficient.", "The values without an axis are for grains of all orientations side by side.", "While one sign of carrier conducts, the coefficient depends on how the relaxation time changes with energy, and not on its length. The second set of values has scattering in proportion to the density of states, which in doped crystals missed measurements by more, nearly always falling short, and sometimes had the wrong sign.", "Doping only moves the Fermi level in the static crystal's bands, which is crude at 10²¹ per cm³. Phonon drag and polarons are left out, and whether the crystal can be so doped or so heated isn't calculated.", "The remaining notes are on the crystal's structure and ground state.", "The gap in r²SCAN is typically 20 to 30% too narrow, by our tests."], "caution": "Some of these results are doubtful; see the notes after them.", "values": {"net_doping_per_cm3": [1e+18, 1e+19, 1e+20, 1e+21], "seebeck_coefficient_microvolt_per_K": {"300 K": [716, 517, 320, 126], "600 K": [772, 574, 375, 176], "900 K": [797, 599, 400, 200]}, "seebeck_coefficient_with_scattering_by_density_of_states_microvolt_per_K": {"300 K": [659, 461, 266, 90], "600 K": [745, 547, 349, 156], "900 K": [784, 585, 387, 190]}, "seebeck_coefficient_by_axis_microvolt_per_K": {"a": {"300 K": [709, 511, 314, 121], "600 K": [770, 571, 373, 175], "900 K": [796, 598, 399, 199]}, "c": {"300 K": [747, 548, 350, 148], "600 K": [782, 583, 385, 182], "900 K": [800, 601, 402, 200]}}, "conductivity_over_relaxation_time_1e18_per_ohm_m_s": {"300 K": [0.0065, 0.065, 0.64, 5.1], "600 K": [0.0036, 0.036, 0.36, 3.1], "900 K": [0.0025, 0.025, 0.25, 2.2]}, "conductivity_over_relaxation_time_by_axis_1e18_per_ohm_m_s": {"a": {"300 K": [0.0081, 0.081, 0.78, 6.1], "600 K": [0.0044, 0.043, 0.43, 3.7], "900 K": [0.003, 0.03, 0.29, 2.6]}, "c": {"300 K": [0.0034, 0.034, 0.34, 3.1], "600 K": [0.0022, 0.022, 0.22, 2.0], "900 K": [0.0016, 0.016, 0.15, 1.4]}}, "fermi_level_below_the_valence_band_top_eV": {"300 K": [-0.16, -0.1, -0.04, 0.03], "600 K": [-0.38, -0.26, -0.14, -0.01], "900 K": [-0.62, -0.44, -0.26, -0.07]}, "conductivity_mass_in_electron_masses": {"300 K": [4.3, 4.3, 4.4, 5.5], "600 K": [7.7, 7.8, 7.9, 9.0], "900 K": [11, 11, 11, 13]}, "seebeck_mass_in_electron_masses": {"300 K": [5.6, 5.6, 5.5, 4.8], "600 K": [4.3, 4.3, 4.3, 3.9], "900 K": [3.5, 3.5, 3.5, 3.2]}, "highest_power_factor_over_relaxation_time_1e10_W_per_m_K2_s": {"300 K": 9.8, "600 K": 9.8, "900 K": 8.9}, "doping_at_that_power_factor_per_cm3": {"300 K": 5e+20, "600 K": 8e+20, "900 K": 1e+21}, "seebeck_coefficient_at_that_power_factor_microvolt_per_K": {"300 K": 187, "600 K": 196, "900 K": 200}, "gap_of_these_bands_eV": 5.41}, "structure": {"cell": {"a": 9.975, "c": 11.077}, "sites": [["K", "9d", 0.5, 0, 0.5], ["B", "18h", 0.0591, 0.9409, 0.379], ["B", "18h", 0.0959, 0.9041, 0.5289], ["H", "18h", 0.1006, 0.8994, 0.293], ["H", "18h", 0.1638, 0.8362, 0.5513], ["Br", "3a", 0, 0, 0]], "relaxed_in": "r²SCAN", "starting_structure": "a calculated one from the Materials Project"}, "ground_state": {"method": "r²SCAN", "program": "dft", "energy_above_hull_meV_per_atom": 4, "magnetic_order": "none"}, "notes_on_the_results": {"notes": ["The bands have a gap of 5.41 eV, against a gap of 5.50 eV without spin–orbit coupling.", "Within 0.3 eV of their top, the valence bands have maxima at the zone-boundary point k = (0.5, 0, 0.5) (3 valleys), at the zone-boundary point k = (0, 1, 0.5) (one valley, 0.12 eV lower) and at a point near k = (0.4, 0, 0.1) (one valley, 0.12 eV lower). Here k is in the reciprocal axes of the conventional cell. Valleys with a barrier of under 15 meV between them count as one.", "The highest power factor is sought among the dopings of 10¹⁷ to 10²¹ per cm³ that give the coefficient the carriers' own sign, and leave the Fermi level within 0.5 eV of the gap. At 900 K it is still rising at one of those limits."]}, "run_times": {"this_property": ["r²SCAN+SOC single point with band energies, 3 runs (28 atoms, 32 k-points): from 12 s (bands at 22 k-points) to 30 s (bands at 23 k-points) on 16 vCPUs, summing to 65 s.", "BoltzTraP2, band interpolation and Boltzmann transport (28 atoms, 15 bands, 76 irreducible k-points): 5 s on 4 vCPUs (Intel Xeon).", "BoltzTraP2, band interpolation and search for valleys (28 atoms, 15 bands, 76 irreducible k-points): 2 s on 4 vCPUs (Intel Xeon).", "Together these used 18 vCPU-minutes."]}}